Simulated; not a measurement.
{"formula": "Zr4C3N", "space_group": "R-3m", "property": "relaxed structure and formation energy", "method": {"name": "r²SCAN", "program": "dft", "known_error": "On alloys and other crystals with few anions or none in our tests, it missed measured formation enthalpies by 0.05 eV per atom and volumes by 1.5% on average. Its competing phases and elements may have used one too. Put on one zero, their energies agreed within 0.13 meV per atom in nine of ten, but about one magnetic run in fifty ended in another state."}, "notes": ["A learned potential took the relaxation's first steps, and DFT finished it. No distortion of lower symmetry was looked for, except any that an order of spins or orbitals brings, so the crystal may be unstable against one.", "The hull is built from a list of measured and predicted phases of these elements, in the same method. Most of those were relaxed by a learned potential and then loosely by DFT, which in a few left the potential's cell as it was.", "In our tests the cohesive energies of 22 transition metals missed by 0.4 eV per atom on average, and a compound carries its elements' errors in proportion.", "The states at the Fermi level are averaged over about 0.1 eV.", "A label such as Zr1 counts that element's sites, in the structure's order.", "The formation energy is relative to ω-Zr (lower in r²SCAN than its usual form), graphite and N₂ molecules.", "The relaxed crystal is itself among the listed phases, one from the Materials Project."], "structure": {"cell": {"a": 3.314, "c": 32.417}, "sites": [["Zr", "6c", 0, 0, 0.1241], ["Zr", "6c", 0, 0, 0.3745], ["C", "3a", 0, 0, 0], ["C", "6c", 0, 0, 0.2481], ["N", "3b", 0, 0, 0.5]], "relaxed_in": "r²SCAN", "before_relaxation": {"source": "a calculated one from the Materials Project", "space_group": "R-3m", "cell": {"a": 3.314, "c": 32.432}, "sites": [["Zr", "6c", 0, 0, 0.124], ["Zr", "6c", 0, 0, 0.3745], ["C", "3a", 0, 0, 0], ["C", "6c", 0, 0, 0.2481], ["N", "3b", 0, 0, 0.5]]}}, "values": {"formation_energy_eV_per_atom": -1.278, "energy_above_hull_meV_per_atom": 7, "cohesive_energy_eV_per_atom": 7.58, "band_gap_eV": 0.0, "states_at_fermi_level_per_eV_per_atom": 0.14, "unenhanced_sommerfeld_coefficient_mJ_per_K2_per_mol_of_atoms": 0.33, "density_g_per_cm3": 6.7, "volume_Å3_per_atom": 12.85, "magnetic_order": "none", "dimensions_of_bonding": 3, "is_polar": false, "nearest_neighbours_Å": {"Zr–C": 2.29, "Zr–N": 2.36}, "neighbours": {"Zr1": "3 C at 2.29 Å, 3 N at 2.36 Å and 12 Zr (3 at 3.30, 6 at 3.31 and 3 at 3.36 Å) [ZrC₃N₃ octahedron]", "Zr2": "6 C (3 at 2.33 and 3 at 2.39 Å) and 12 Zr (3 at 3.29, 3 at 3.30 and 6 at 3.31 Å) [ZrC₆ octahedron]", "C1": "6 Zr at 2.33 Å", "C2": "6 Zr (3 at 2.29 and 3 at 2.39 Å)", "N": "6 Zr at 2.36 Å"}, "lowest_mixture_of_other_formulas": [{"formula": "Zr5C4N", "space_group": "Immm", "share_of_atoms": 0.625, "formation_energy_eV_per_atom": -1.232, "structure_is_from": "Alexandria"}, {"formula": "Zr3C2N", "space_group": "C2/c", "share_of_atoms": 0.375, "formation_energy_eV_per_atom": -1.371, "structure_is_from": "OQMD"}], "energy_above_that_mixture_meV_per_atom": 6}, "notes_on_the_results": {"notes": ["The crystal lies 7 meV per atom above another structure of this formula, one from our own calculations in space group Pm-3m. That structure has a formation energy of −1.285 eV per atom and 12.8 Å³ per atom, and is listed with 8 atoms in its primitive cell. On its own mesh of k-points, that structure's gap is zero in r²SCAN.", "No lower state came from starting with parallel spins."]}, "run_times": {"relaxation_and_ground_state": ["The learned potential PET-MAD, first guess at the structure, which DFT may not use (8 atoms): 18 s on 4 vCPUs (Intel Xeon).", "r²SCAN single point, 5 runs (8 atoms): from 6 s (98 k-points, spin-polarised) to 8 s (432 k-points, spin-polarised, light settings) on 4 vCPUs (AMD EPYC), summing to 35 s.", "r²SCAN relaxation (8 atoms, 432 k-points, 5 steps): 10 s on 4 vCPUs (AMD EPYC).", "r²SCAN single point with band energies (8 atoms, 432 k-points, bands at 208 k-points): 12 s on 4 vCPUs (AMD EPYC).", "Together these used 5.0 vCPU-minutes."]}}